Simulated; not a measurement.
{"series": "Scattering at PdSi(010), with roughness on the atoms' scale", "what_changes": "the roughness", "about": "These values are gathered from the members' own records, and the series may have further members that aren't given here. A pair of members is compared in the methods that have both. The methods disagree on it if two put it in opposite orders, each by more than any stated margin, and it's otherwise too close to tell if one is within that margin. Signs are counted likewise. A percentage is null where the mean size is within the margin. Agreement between methods doesn't show that they're right.", "quantities": [{"quantity": "drift_lost", "methods_and_checks": ["Plane-wave PAW DFT in the DFT code gave the probabilities with which the face reflects each Bloch state at the Fermi level of a half-infinite crystal into each other one. Boltzmann's equation then gave what that costs a current along the face, with the crystal's own band velocities and one mean free path for all states. Nothing is fitted. Structures were relaxed in r²SCAN (with rVV10 under a sheet), in cells about 1 nm wide, but for steps and ordered layers. A learned potential first relaxed any defects and roughness, and annealed or melted any cover that was laid at random, which may have ordered. All methods share those structures. Faces and their endings were chosen by their geometry, and not by their energies. drift_lost is 0 for a face that keeps every electron's velocity along it, and 1 for a diffuse one, and it passes 1 where electrons are turned back. One minus it is the specularity that gives a thick film the same resistivity under Fuchs' boundary condition on this crystal's own Fermi surface. That isn't the one that the free-electron formula would fit, nor the share that keeps its wavevector. The added resistivity times the thickness is for one such face on a film that is much thicker than the mean free path, and doesn't depend on that path. Both are means over the current's directions in the face, unless one is named. A point defect's cross-section is the rise in drift_lost over the flat bare face's, times the area for each defect. The atoms are frozen. Left out are roughness on scales beyond the cell, any conduction by surface states or by a covering layer itself, collisions while an electron lingers at the face, and a thin film's own quantised bands. This method missed its lab check. The main method differed from 14 measured rises in resistivity of thin single-crystal films, of 6 elemental metals, by a factor of 1.8 on average (all too low), with a guessed roughness or cover and the other face diffuse. In the one magnet it was over fourfold too low. It differed from 12 measured effects of covering or roughening a face by a factor of 2.0 on average, and on differences between one metal's covers did hardly better than predicting none. Nearly all of those measurements are from one laboratory. No compound has a firm check. Earlier calculations of scattering at faces missed too. For adsorbates in eight small cells, a cutoff of 570 eV, a thicker slab and a denser self-consistent mesh each moved drift_lost by at most 1.5%, four times the summed k-points by at most 3% (but one bare face's by 7%), and a deeper and finer relaxation by at most 6%. Cells 1.5 times as wide moved it by at most 3% for four rough faces and by +13% for an oxidised one, and raised four lone adsorbates' cross-sections by 0 to 23%. A smearing of 0.2 eV can itself change a face's reflections. Quantum wave packets, in tight-binding models fitted to DFT, were run on wide unrelaxed films 4 to 10 nm thick, with a lifetime of 15 fs. Their rise over the bulk's resistivity was the following multiple of this model's for the same finite film: 1.07 to 1.4 for rough Cu(111) and Cu(100), 1.4 to 1.6 for rough Rh(111), 1.6 to 2.4 for rough Mo(100), 0.8 to 0.9 for flat Cu(111), 1.2 to 1.3 for flat Rh(111), and 1.6 to 1.9 for flat Mo(100). On flat Cu(100) they gave a rise of 2 to 4%, where this model gives under 0.5%."], "members": [{"member": "flat and bare", "r²SCAN": 0.448, "PBEsol": 0.438, "LAK": 0.487}, {"member": "half of a further layer, on random sites", "note": "A whole layer of the conductor is 1.72 Å thick.", "r²SCAN": 0.902, "PBEsol": 0.912, "LAK": 0.904}, {"member": "half of a further layer, as a strip between two straight steps", "note": "A whole layer of the conductor is 1.72 Å thick. Its steps are about 12.3 Å apart.", "r²SCAN": 0.757, "PBEsol": 0.765, "LAK": 0.763}], "agreement": {"margin": 0.02, "all methods": {"on_each_member's_sign": {"agree": 3, "disagree": 0}, "on_each_pair's_order": {"agree": 3, "disagree": 0}}, "PBEsol against r²SCAN": {"on_each_member's_sign": {"agree": 3, "disagree": 0}, "on_each_pair's_order": {"agree": 3, "disagree": 0}, "mean_difference": 0.00267, "mean_absolute_difference_as_percent_of_the_mean_size": 1.3, "mean_absolute_difference_in_changes_between_members_as_percent_of_their_mean_size": 4.4}, "LAK against r²SCAN": {"on_each_member's_sign": {"agree": 3, "disagree": 0}, "on_each_pair's_order": {"agree": 3, "disagree": 0}, "mean_difference": 0.0157, "mean_absolute_difference_as_percent_of_the_mean_size": 2.2, "mean_absolute_difference_in_changes_between_members_as_percent_of_their_mean_size": 8.1}}}]}